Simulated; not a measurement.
{"formula": "Tl3YU2Te6", "space_group": "C2/m", "property": "relaxed structure and formation energy", "method": {"name": "r²SCAN+rVV10", "program": "dft", "known_error": "On compounds of Pa to Cm in our tests, with or without rVV10, it missed over 50 measured formation enthalpies by 0.07 to 0.08 eV per atom and 147 volumes by 2.2% on average. Its competing phases and elements may have used any of our builds. Put on one zero, their energies agreed within 0.13 meV per atom in nine of ten, but about one magnetic run in fifty ended in another state."}, "notes": ["A learned potential took the relaxation's first steps, and DFT finished it. No distortion of lower symmetry was looked for, except any that an order of spins or orbitals brings, so the crystal may be unstable against one.", "The values with spin–orbit coupling rest on a further run, with no atom moved and the spins started along c. All the others leave it out. With Pa to Cm we haven't tested the coupling's effect on the formation energy against measurement, and it can differ much between functionals and between programs.", "The hull is built from a list of measured and predicted phases of these elements, in the same method. Most of those were relaxed by a learned potential and then loosely by DFT, which in a few left the potential's cell as it was.", "In our tests the cohesive energies of 22 transition metals missed by 0.4 eV per atom on average, and a compound carries its elements' errors in proportion.", "In our tests the cohesive energies of Th to Cm missed by up to 1 eV per atom.", "Without spin–orbit coupling, which lowers free atoms of Tl, Pb, Bi and Po, the cohesive energy is too high.", "A label such as Tl1 counts that element's sites, in the structure's order.", "The formation energy is relative to hcp Tl, hcp Y (ferromagnetic in r²SCAN+rVV10, unlike the real metal; the moments lower that metal by about 40 meV per Y atom), α-U and trigonal Te.", "Our list of phases has no other structure of this formula, so none was compared.", "A partly filled 5f shell has several states in r²SCAN, and a calculation can end in one that is up to 0.1 eV per atom above the lowest, with another gap and another ranking of the magnetic orders.", "The moments on uranium are the spins alone, without the orbital moment, which opposes the spin and is usually as large or larger. The real moments on uranium, and their order, may be quite different, or they may vanish.", "Uranium has no stable isotope, so this crystal is radioactive.", "Its gap is called direct or indirect in the zone of the magnetic cell, which is twice as large as the crystal's primitive cell and folds its bands.", "With moments on an open 5f shell, the gap in r²SCAN+rVV10 was typically one to two thirds of HSE06's in our tests, both without spin–orbit coupling, which may narrow them.", "With spin–orbit coupling a gap in r²SCAN+rVV10 is usually too narrow, so it needn't be nearer the real one than the gap without.", "r²SCAN+rVV10 can choose the wrong magnetic order, or give one to a crystal that really has none."], "caution": "Some of these results are doubtful; see the notes after them.", "values": {"formation_energy_eV_per_atom": -0.971, "energy_above_hull_meV_per_atom": 3, "cohesive_energy_eV_per_atom": 4.17, "band_gap_eV": 0.69, "gap_is_direct": false, "least_direct_gap_eV": 0.73, "density_g_per_cm3": 7.63, "volume_Å3_per_atom": 35.24, "magnetic_order": "antiferromagnetic", "kind_of_order_is_decided_in_this_method": true, "net_moment_μB_per_formula_unit": 0.0, "formation_energy_with_spin_orbit_eV_per_atom": -0.915, "band_gap_with_spin_orbit_eV": 0.51, "dimensions_of_bonding": 3, "is_polar": false, "nearest_neighbours_Å": {"Y–Te": 3.1, "U–Te": 3.16, "Tl–Te": 3.43}, "neighbours": {"Tl1": "6 Te (4 at 3.43 and 2 at 3.47 Å) [TlTe₆ octahedron, angles 80 to 100°]", "Tl2": "6 Te (2 at 3.43, 2 at 3.44 and 2 at 3.46 Å) [TlTe₆ octahedron, angles 80 to 100°]", "Y": "6 Te (4 at 3.10 and 2 at 3.11 Å) [YTe₆ octahedron]", "U": "6 Te at 3.16 Å [UTe₆ octahedron]", "Te1": "1 Y at 3.11 Å, 2 U at 3.16 Å and 3 Tl (2 at 3.44 and 1 at 3.47 Å)", "Te2": "1 Y at 3.10 Å, 2 U at 3.16 Å and 3 Tl (2 at 3.43 and 1 at 3.46 Å)"}, "lowest_mixture_of_other_formulas": [{"formula": "TlUTe2", "space_group": "R-3m", "share_of_atoms": 0.667, "formation_energy_eV_per_atom": -0.839, "structure_is_from": "OQMD"}, {"formula": "TlYTe2", "space_group": "R-3m", "share_of_atoms": 0.333, "formation_energy_eV_per_atom": -1.244, "structure_is_from": "the Materials Project"}], "energy_above_that_mixture_meV_per_atom": 3}, "structure": {"cell": {"a": 7.766, "b": 13.433, "c": 8.509, "beta": 107.69}, "sites": [["Tl", "2a", 0, 0, 0], ["Tl", "4g", 0, 0.3308, 0], ["Y", "2d", 0, 0.5, 0.5], ["U", "4h", 0, 0.166, 0.5], ["Te", "4i", 0.2472, 0, 0.7215], ["Te", "8j", 0.2363, 0.3364, 0.7191]], "relaxed_in": "r²SCAN+rVV10", "before_relaxation": {"source": "a calculated one from the Alexandria database", "space_group": "C2/m", "cell": {"a": 7.676, "b": 13.295, "c": 8.669, "beta": 107.17}, "sites": [["Tl", "2a", 0, 0, 0], ["Tl", "4g", 0, 0.3329, 0], ["Y", "2d", 0, 0.5, 0.5], ["U", "4h", 0, 0.1667, 0.5], ["Te", "4i", 0.2398, 0, 0.7158], ["Te", "8j", 0.2378, 0.334, 0.7154]]}}, "notes_on_the_results": {"notes": ["Through its 6 Te, each Tl shares edges with 6 Tl, 2 Y and 4 U, and corners with 2 Y and 4 U. Through its 6 Te, Y shares edges with 6 Tl and 6 U, and corners with 6 Tl. Through its 6 Te, U shares edges with 6 Tl, 3 Y and 3 U, and corners with 6 Tl.", "Spin–orbit coupling changes the gap by at most a third, and on average narrows the direct gaps by under a third of the least one, so the bands are taken not to be inverted by it. Its band edges weren't searched for again with spin–orbit coupling, so its gap with that may be too wide."]}, "run_times": {"relaxation_and_ground_state": ["The learned potential PET-OMat, first guess at the structure, which DFT may not use (12 atoms): 9 s on 4 vCPUs (AMD EPYC).", "r²SCAN+rVV10 single point, 4 runs (12 atoms, spin-polarised): from 2.0 min to 10 min (both of those: 30 k-points, light settings) on 4 vCPUs, summing to 27 min.", "r²SCAN+rVV10 single point, 10 runs (spin-polarised): from 34 s (24 atoms, 21 k-points, light settings) to 4.0 min (12 atoms, 36 k-points, light settings) on 16 vCPUs, summing to 20 min.", "r²SCAN+rVV10 relaxation, with its SCF unconverged, 3 runs (spin-polarised): from 4.6 min (12 atoms, 100 k-points) to 12 min (24 atoms, 64 k-points) on 16 vCPUs (Intel Xeon), summing to 23 min.", "r²SCAN+rVV10 relaxation, 2 runs (12 atoms, spin-polarised): 5.2 min (128 k-points, 3 steps) and 23 min (48 k-points, 10 steps) on 16 vCPUs (Intel Xeon).", "r²SCAN+rVV10 relaxation, 2 runs (spin-polarised, 4 steps): 15 min (12 atoms, 100 k-points) and 17 min (24 atoms, 64 k-points) on 32 vCPUs (AMD EPYC).", "r²SCAN+rVV10 single point (12 atoms, 30 k-points, light settings): 21 s on 4 vCPUs (Intel Xeon).", "r²SCAN+rVV10 single point, 4 runs (24 atoms, 18 k-points, spin-polarised, light settings): 34 to 56 s each on 16 vCPUs, summing to 3.1 min.", "r²SCAN+rVV10 single point with band energies, 3 runs (24 atoms, spin-polarised): from 77 s (18 k-points, bands at 12 k-points) to 3.4 min (64 k-points, bands at 52 k-points) on 16 vCPUs, summing to 8.1 min.", "r²SCAN+rVV10+SOC single point with band energies (24 atoms, 18 k-points, bands at 12 k-points): 4.7 min on 16 vCPUs (Intel Xeon).", "Together these used 42 vCPU-hours."]}}